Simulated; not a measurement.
{"formula": "Hf2Cr3Fe", "space_group": "C2/m", "property": "magnetic moments under pressure", "method": {"name": "r²SCAN, from cells of slightly less and more volume with the shape and atoms relaxed, at 0 K", "program": "dft", "known_error": "In our tests of r²SCAN on three strongly magnetic metals, the net moment's fall with pressure was within 12% of the measured one in two of them, but three times too small in YFe₂, and in 29 crystals whose d ln m/d ln V was 1 or more, another meta-GGA found no magnetic order in half, and typically differed by a factor of two in the rest."}, "notes": ["r²SCAN can give V, Cr or Mn moments that are too large, or that the real metal lacks, and may then make it far too soft. In one test, on ten metals in which a third or more of the atoms were of those elements and had at least 1 μB, three bulk moduli were 24 to 43% below the measured ones, and the rest within 18%.", "The values leave out spin–orbit coupling.", "The remaining notes are on the crystal's structure and ground state.", "r²SCAN puts the magnetic metals Cr, Fe and Co too low in energy beside many of their compounds, so one that has been made can seem unstable, most of all where that element is among its competing phases.", "r²SCAN can give a metal moments that are too large, or that the real one lacks, and can choose the wrong order."], "values": {"log_moment_slope_with_log_volume": 4.01, "hydrostatic_bulk_modulus_GPa": 100}, "structure": {"cell": {"a": 8.434, "b": 5.147, "c": 4.968, "beta": 122.53}, "sites": [["Hf", "4i", 0.3746, 0, 0.6256], ["Cr", "2a", 0, 0, 0], ["Cr", "4e", 0.25, 0.25, 0], ["Fe", "2c", 0, 0, 0.5]], "relaxed_in": "r²SCAN", "starting_structure": "a calculated one from the Alexandria database"}, "ground_state": {"method": "r²SCAN", "program": "dft", "energy_above_hull_meV_per_atom": 105, "magnetic_order": "ferrimagnetic"}, "notes_on_the_results": {"notes": ["With 2% less and more volume (steps of 0.02 in ln V), and the shape and atoms relaxed, in the same magnetic order, the pressure changes by +2.02 and −1.99 GPa, which is a bulk modulus of 100 GPa. Each 1% of volume changes a by 0.10%, b by 0.66% and c by 0.16%, and the angles too.", "The integral of the spin density's size, which is 1.56 μB per atom, changes by −8.49% when squeezed and by +7.53% when stretched, so d ln m/d ln V is 4.01. The net moment changes by −0.170 and +0.164 μB per formula unit.", "The remaining notes are on the crystal's structure and ground state.", "The crystal's relaxation began in space group R-3m with 6 atoms in the primitive cell, and didn't keep that symmetry."]}, "run_times": {"this_property": ["r²SCAN relaxation in a fixed cell, 9 runs (6 atoms, 10×10×10 k-mesh, spin-polarised): from 25 s to 42 s (both of those: 3 steps) on 16 vCPUs (AMD EPYC), summing to 5.1 min."]}}